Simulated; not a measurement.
{"step": "CCHCH2O* + O* → CCHCHO* + OH*", "face": "Pt(111)", "about": "Part of a network of reactions for the thermal atomic layer deposition of Pt on itself. The slab was cut from the crystal at rev-vdW-DF2's lattice (a = 3.954 Å), and is 6.8 Å thick, with its lowest 50% of atoms held. In rev-vdW-DF2's tests of this slab with Cl, CO and an adatom, a finer k-mesh than the energies' moved an energy of adsorption by up to 0.02 eV (1.5%), a wider cell (where the site was the same) by 0.03 eV (1.7%), and more held layers by 0.04 eV (2.7%), where the percentages are of those energies' mean size.", "method": "Plane-wave PAW DFT in our DFT code. rev-vdW-DF2 made the structures and vibrations, from starts that learned potentials proposed, and r²SCAN+rVV10, optB88-vdW and RPBE are single points on those structures. optB88-vdW is close kin to rev-vdW-DF2, so their agreement shows little, and RPBE has no dispersion, so it binds large fragments too weakly. A star marks what is adsorbed. Each fragment is alone in its cell on a clean face, where a film that grows is crowded and rough. Energies are electronic, with no zero-point energy unless they say so. The slab is Pt76, with its lowest 38 atoms held, in a cell of 1.29 nm² by 25 Å, with a dipole correction. Its k-mesh is 2×2 shifted for structures and 3×3 shifted for energies, which are extrapolated from a Gaussian smearing of 0.2 eV. Each energy had a search for lower electronic states. rev-vdW-DF2's also tested for a magnet, and the other methods have spin only where it found one. Wavenumbers are with the slab held still, so by the reduced mass the stretch of a bond to one of its atoms is too low, by up to about half where that atom is much the lighter. Reactants and products are each at their lowest found, and apart, from runs that aren't among those timed here. Atoms count as bonded within 1.22 times the sum of their covalent radii plus 0.1 Å, and hollows of different stacking aren't told apart.", "search": "The learned potential PET-MAD began 18 scans and 40 guesses with the bonds half made, and refined the lowest, which it also tried at 24 other places. Another learned potential climbed from 32 copies of the lowest tops. DFT tried 4 of the lowest paths, and a lower one may exist. Moves between sites and conformers are taken to be faster than the step. One calculator jumped between all these structures, which is the likely cause of any warning on its trajectory's energy.", "known_errors": ["Against 15 barriers of small molecules on Ru, Rh, Ir and NiAl, derived from measurements (three are those of functionals that match molecular beams, one of them RPBE), the mean absolute error was 0.41 eV (46% of the mean size) in rev-vdW-DF2, 0.50 (55%) in r²SCAN+rVV10, 0.35 (39%) in optB88-vdW and 0.16 (18%) in RPBE. On average rev-vdW-DF2 put the 7 from the gas 0.56 eV (77%) too low, the 5 splittings on the surface 0.29 eV (31%) too low and the 3 recombinations 0.28 eV (22%) too high. In rev-vdW-DF2, 29 differences between them of over 0.2 eV (0.87 on average) were 58% off, and 86% had the right sign. So rev-vdW-DF2 missed our pass mark (0.2 eV and 25%, with differences under 50% off and 85% right in sign). RPBE met it. Trends between faces are barely tested. No measured case had a halogen, a precursor or a large ligand, or was on Mo or a silicide.", "A random 162 steps were searched again on PET-MAD alone, about three times as hard and from another seed. In rev-vdW-DF2 its top was over 0.1 eV lower (about 14% of a typical barrier) in 24, and that much higher in 11. Only 10 of the lower ones were converged saddles that lead to the products, and those were at most 0.5 eV lower.", "As a test of the program alone, VASP made r²SCAN+rVV10 single points on the same structures for 1099 steps of smaller fragments without spin. Its barriers differed from our DFT code's by a mean 0.004 eV (0.6% of their mean size), and by at most 0.03."], "outcome": "The top is a saddle that was converged on DFT's forces, with a negative curvature along its mode. DFT relaxations from its two sides gave the structures before and after it. Those could stop at 0.05 eV/Å, so either may be a shelf and no true minimum.", "top_above_the_reactants_eV": {"rev-vdW-DF2": 1.15, "r²SCAN+rVV10": 1.39, "optB88-vdW": 1.16, "RPBE": 1.17, "range": "0.24 eV, 20% of their mean size (0.24 eV without RPBE)"}, "reaction_energy_eV": {"rev-vdW-DF2": -0.56, "r²SCAN+rVV10": -0.54, "optB88-vdW": -0.56, "RPBE": -0.63, "range": "0.09 eV, 16% of their mean size (0.02 eV without RPBE)", "signs": "agree"}, "rates": {"about": "By transition-state theory, at kT/h over the highest in free energy of the top and the two sides, with no tunnelling, diffusion or count of equivalent paths. Where two fragments meet, a constant is per site, and is to be multiplied by both coverages. The adsorbate's atoms vibrate harmonically on a rigid slab, with imaginary modes and those under 50 cm⁻¹ raised to that, which understates the entropy of what is loosely bound.", "°C": [200, 300, 400], "forward": {"rev-vdW-DF2_zero_point_change_to_the_top_eV": -0.15, "rev-vdW-DF2_prefactor_over_the_top_at_300_°C_per_s": "7.0e+12", "log10_rate_constant_per_s": {"rev-vdW-DF2": [2.1, 4.0, 5.4], "r²SCAN+rVV10": [-0.5, 1.9, 3.6], "optB88-vdW": [2.0, 3.9, 5.3], "RPBE": [1.9, 3.9, 5.3], "range": [2.6, 2.1, 1.8], "range_without_RPBE": [2.6, 2.1, 1.8]}}, "backward": {"rev-vdW-DF2_zero_point_change_to_the_top_eV": -0.14, "rev-vdW-DF2_prefactor_over_the_top_at_300_°C_per_s": "1.9e+12", "log10_rate_constant_per_s": {"rev-vdW-DF2": [-4.5, -1.6, 0.5], "r²SCAN+rVV10": [-6.9, -3.5, -1.2], "optB88-vdW": [-4.6, -1.7, 0.4], "RPBE": [-5.4, -2.3, -0.2], "range": [2.4, 1.9, 1.7], "range_without_RPBE": [2.4, 1.9, 1.7]}}}, "in_rev-vdW-DF2": {"apart": {"CCHCH2O*": "C to 3 Pt; C to 1 Pt; O to 1 Pt", "O*": "O to 3 Pt", "CCHCHO*": "C to 3 Pt; C to 1 Pt; O to 1 Pt", "OH*": "O to 2 Pt"}, "along_the_path": {"before": {"eV_against_the_top_on_the_structures_mesh": -1.04, "parting_C4–H5_Å": 1.11, "forming_H5–O8_Å": 3.21, "bonded": "C to 3 Pt; C to 1 Pt; O to 1 Pt; O to 3 Pt"}, "top": {"eV_against_the_top_on_the_structures_mesh": 0.0, "parting_C4–H5_Å": 1.29, "forming_H5–O8_Å": 1.43, "bonded": "C to 3 Pt; C to 1 Pt; O to 1 Pt; O to 2 Pt"}, "after": {"eV_against_the_top_on_the_structures_mesh": -1.45, "parting_C4–H5_Å": 2.66, "forming_H5–O8_Å": 0.98, "bonded": "C to 3 Pt; C to 1 Pt; O to 1 Pt; O to 2 Pt"}}, "at_the_top": {"bonds_to_the_slab_Å": {"C1–Pt(s)": [1.97, 2.0, 2.1], "C2–Pt(s)": [2.26], "O7–Pt(s)": [2.04], "O8–Pt(s)": [2.02, 2.1]}, "own_bonds_Å": {"C1–C2": 1.42, "C2–H3": 1.1, "C2–C4": 1.48, "C4–H5": 1.29, "C4–H6": 1.11, "C4–O7": 1.35}, "bader_charge_e": -0.96, "bader_charges_e": {"C1": -0.23, "C2": -0.04, "H3": 0.08, "C4": 0.52, "H5": 0.28, "H6": 0.07, "O7": -0.92, "O8": -0.72}, "work_function_eV": {"clean": 5.95, "with_it": 5.53}, "d_band_centre_of_the_bonded_atoms_when_clean_eV": -2.18, "largest_move_of_a_slab_atom_Å": 0.18, "wavenumbers_cm-1": "1158i 140 193 239 304 325 355 412 436 452 528 625 732 826 911 1007 1126 1191 1212 1243 1309 1344 2900 3029", "structure_Å": "C1 0.00 0.00 1.14; C2 1.05 0.17 2.08; H3 1.09 1.12 2.62; C4 2.02 -0.84 2.58; H5 3.09 -0.20 2.26; H6 2.12 -0.85 3.68; O7 2.09 -2.09 2.09; O8 4.19 0.39 1.55; Pt(s) -0.71 -1.51 0.11; Pt(s) 1.66 0.35 -0.09; Pt(s) -1.03 1.39 0.14; Pt(s) 1.90 -2.56 0.11; Pt(s) 4.22 -0.90 -0.01; Pt(s) 3.85 1.94 0.18"}}, "run_times": ["a search for a fragment's poses with the learned potential PET-MAD (83 atoms): 543 s on 16 vCPUs (AMD EPYC).", "a search for a step's saddles with the learned potential PET-MAD (84 atoms): 1,166 s on 16 vCPUs (Intel Xeon).", "rev-vdW-DF2 search for a saddle and its ends in our DFT code, with the learned potential PET-MAD choosing the steps, 2 runs (84 atoms): 742 to 1,024 s each on 16 vCPUs (AMD EPYC, Intel Xeon).", "rev-vdW-DF2 relaxation of a slab in our DFT code (76 atoms): 85 s on 16 vCPUs (Intel Xeon).", "rev-vdW-DF2 single point on a slab in our DFT code, with a search for lower electronic states, 3 runs (76 to 84 atoms): 26 to 1,578 s each on 16 vCPUs (AMD EPYC, Intel Xeon).", "r²SCAN+rVV10 single point on a slab in our DFT code, with a search for lower electronic states, 2 runs (76 to 84 atoms): 201 to 260 s each on 16 vCPUs (AMD EPYC).", "optB88-vdW single point on a slab in our DFT code, with a search for lower electronic states, 2 runs (76 to 84 atoms): 106 to 167 s each on 16 vCPUs (AMD EPYC, Intel Xeon).", "RPBE single point on a slab in our DFT code, with a search for lower electronic states, 2 runs (76 to 84 atoms): 88 to 136 s each on 16 vCPUs (Intel Xeon).", "searches for saddles and their ends with a learned potential, and not DFT (84 atoms): 15 s on one shared H100.", "rev-vdW-DF2 force constants of an adsorbate by finite differences in our DFT code, 2 runs (84 atoms): 924 to 1,114 s each on 16 vCPUs (Intel Xeon)."]}